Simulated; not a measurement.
{"formula": "Cr4Pt15Cu", "space_group": "P4/mmm", "property": "orbital make-up of the electronic states", "method": {"name": "r²SCAN, with Löwdin's projections of the states", "program": "our DFT code", "known_error": "In our tests on 61 crystals, our DFT code and VASP agreed within 0.05 eV on a centre and 1 point on a share nine times in ten, but another choice of orbitals often changes a share by 10 to 60% of itself, and typically moves a centre by 0.1 eV, or by 0.3 for an early metal's d and 0.7 for a metal's p."}, "notes": ["Our DFT code projects the states on free atoms' orbitals, made orthogonal by Löwdin's method, and our own script averages over energy, so counts and shares are approximate.", "A shell's centre is the mean energy of the middle 80% of its filled states, over all its element's atoms, and its marks are the means around their 10% and 90% points. Its count includes its share of the bonds, so a formally empty shell has one too.", "Energies are from the Fermi level, and states are counted down to −12 eV, or −17 for Cr 3d. A shell may have gaps between its marks, so its centre is a mean and needn't be a level. Weight in a distant band can pull a mark far out, and the centre too.", "Densities of states are of both spins, and are converged to about 5%, except beside narrow peaks and in dips. Those at the Fermi level are averaged over about 0.1 eV, so beside a steep edge they take in its tail.", "The rest of the states lies in shells that aren't named, such as most elements' outer s, or in no orbital, as between the atoms. Most metals' empty p shells aren't projected on, so their neighbours' counts and shares take in part of that weight.", "These states are calculated without spin–orbit coupling, which would split Pt 5d.", "The remaining notes are on the crystal's structure and ground state.", "r²SCAN puts the magnetic metals Cr, Fe and Co too low in energy beside many of their compounds, so one that has been made can seem unstable, most of all where that element is among its competing phases.", "r²SCAN can give a metal moments that are too large, or that the real one lacks, and can choose the wrong order."], "structure": {"cell": {"a": 3.899, "c": 19.446}, "sites": [["Cr", "2g", 0, 0, 0.1979], ["Cr", "2g", 0, 0, 0.3993], ["Pt", "1c", 0.5, 0.5, 0], ["Pt", "2e", 0, 0.5, 0.5], ["Pt", "2h", 0.5, 0.5, 0.1986], ["Pt", "2h", 0.5, 0.5, 0.3994], ["Pt", "4i", 0, 0.5, 0.0988], ["Pt", "4i", 0, 0.5, 0.2988], ["Cu", "1a", 0, 0, 0]], "relaxed_in": "r²SCAN", "starting_structure": "a guess, made by putting other elements into another crystal's structure, and relaxing or resizing it with learned potentials"}, "values": {"filled_shells": {"Cr 3d": {"electrons_per_atom": 4.9, "centre_eV": -2.23, "lower_mark_eV": -5.4, "upper_mark_eV": -0.4}, "Pt 5d": {"electrons_per_atom": 9.0, "centre_eV": -3.62, "lower_mark_eV": -6.1, "upper_mark_eV": -1.0}, "Cu 3d": {"electrons_per_atom": 9.7, "centre_eV": -2.24, "lower_mark_eV": -4.1, "upper_mark_eV": -1.0}}, "states_at_the_fermi_level_per_eV_per_atom": 1.19, "mean_states_per_eV_per_atom_in_ranges_from_the_fermi_level": {"−1.5 to 0 eV": 1.09, "−0.3 to 0 eV": 1.13, "0 to 0.3 eV": 1.03, "0 to 1.5 eV": 0.5}, "shares_at_the_fermi_level_percent": {"Pt 5d": 70, "Cr 3d": 22, "Cu 3d": 1, "the rest": 7}, "states_at_the_fermi_level_per_eV_per_atom_of_its_element": {"Cr 3d": 1.33, "Pt 5d": 1.11, "Cu 3d": 0.28}}, "ground_state": {"method": "r²SCAN", "program": "our DFT code", "energy_above_hull_meV_per_atom": 2, "magnetic_order": "antiferromagnetic"}, "notes_on_the_results": {"notes": ["Within 1.5 eV of the Fermi level the density of states, per eV and atom and averaged over about 0.1 eV, is highest (1.22) at −1.45 eV. Within 1.5 eV of the Fermi level it is lowest (0.11) at +1.35 eV."]}, "run_times": {"this_property": ["Our DFT code, r²SCAN single point with density of states (40 atoms, 147 k-points, 576-point k-mesh for the density of states, spin-polarised): 13 min on 16 vCPUs (Intel Xeon)."]}}